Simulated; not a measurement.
{"formula": "CdZn4Se4S", "space_group": "Imm2", "property": "self-trapping of a carrier as a small polaron", "of": {"carrier": "hole"}, "method": {"name": "r²SCAN supercell at one k-point, searched from several distortions in PBEsol, with the carrier's self-interaction avoided by taking its energy from an orbital of the distorted, neutral cell and its forces from a run with a twentieth of it", "program": "VASP 6.6.1, with our DFT code for the permittivities", "known_error": "In 34 cases in oxides and halides, of which only three were free holes, it agreed with measurement on whether a carrier traps itself."}, "notes": ["A starting distortion around a single atom was calculated for Se and S, and for no other element. The valence-band top is mixed with Zn's 3d levels, which r²SCAN puts too high. That favours a free hole, so a hole that would trap itself may have been missed.", "Only a few of the crystal's bonds and sites were distorted, so a trap elsewhere isn't ruled out.", "The remaining notes are on the crystal's structure and ground state.", "The gap in r²SCAN is typically 20 to 30% too narrow, by our tests."], "values": {"trapping_energy_eV": 0.0}, "structure": {"cell": {"a": 4.03, "b": 20.11, "c": 5.722}, "sites": [["Cd", "2a", 0, 0, 0], ["Zn", "4d", 0, 0.203, 0.0213], ["Zn", "4d", 0, 0.4007, 0.0198], ["Se", "4d", 0, 0.105, 0.2758], ["Se", "4d", 0, 0.3016, 0.2743], ["S", "2b", 0, 0.5, 0.2309]], "relaxed_in": "r²SCAN", "starting_structure": "a calculated one from the Materials Project"}, "ground_state": {"method": "r²SCAN", "program": "our DFT code", "energy_above_hull_meV_per_atom": 13, "magnetic_order": "none"}, "notes_on_the_results": {"notes": ["The supercell has 50 atoms, and its images lie 9.9 Å apart. In that cell, at one mean-value k-point, away from Γ, VASP relaxed six starting distortions with PBEsol, in which none bound the hole, and then the likeliest of them with r²SCAN. In r²SCAN, at that k-point, the undistorted cell's highest filled orbital is 64% on Se, 19% on Zn and 13% on S, counting only what lies within spheres about the atoms.", "No self-trapped hole was found. From the likeliest starting structure it spread too far to count as localised in both functionals, even when the forces that it exerts on the atoms were artificially increased. So the trapping energy is given as 0. A large polaron, wider than the cell, isn't ruled out."]}, "run_times": {"this_property": ["Our DFT code, r²SCAN single point (10 atoms, 40 k-points): 6 s on 4 vCPUs (AMD EPYC 9R45).", "Our DFT code, r²SCAN DFPT Γ-point phonons, permittivity and Born charges with their ground state (10 atoms, 60 k-points, 405-point k-mesh for the density and further k-points of its own for the field's response): 6.5 min on 4 vCPUs (Intel Xeon 6975P-C).", "pydefect, finite-size charge corrections: 3 s on 4 vCPUs (AMD EPYC)."]}}